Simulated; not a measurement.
{"formula": "C4H9NO2S", "space_group": "P-1", "property": "Bader charges", "method": {"name": "r²SCAN+rVV10, with Bader's analysis of the density", "program": "our DFT code", "known_error": "In our tests on over 100 crystals, our DFT code's and VASP's mean charges of an element differed by 0.01 e in the median, and by about 0.3 e at most, in perchlorates, where our DFT code's match a calculation with all the electrons."}, "notes": ["Sites are numbered by element in the order of the structure's list, and are given only where an element's atoms differ by 0.05 e or more.", "A Bader charge is not an oxidation state: in a salt it's usually smaller, and in an alloy it also counts how the atoms share the space.", "Our own script averages the atoms' charges, and gives any maximum of the density on a bond between two like atoms of a non-metal or metalloid to those atoms.", "The remaining notes are on the crystal's structure and ground state.", "In a crystal of molecules, the gap in r²SCAN+rVV10 was typically 35 to 45% narrower than by G₀W₀ in our tests."], "structure": {"cell": {"a": 5.105, "b": 5.46, "c": 11.16, "alpha": 103.32, "beta": 92.36, "gamma": 107.48}, "sites": [["C", "2i", 0.123, 0.1503, 0.1316], ["C", "2i", 0.1437, 0.9043, 0.1697], ["C", "2i", 0.1579, 0.7486, 0.3695], ["C", "2i", 0.2336, 0.9797, 0.3092], ["H", "2i", 0.0572, 0.2513, 0.8546], ["H", "2i", 0.1391, 0.1265, 0.3544], ["H", "2i", 0.2245, 0.5842, 0.3212], ["H", "2i", 0.2591, 0.8128, 0.4645], ["H", "2i", 0.2916, 0.5236, 0.7346], ["H", "2i", 0.2919, 0.7742, 0.0054], ["H", "2i", 0.3434, 0.6144, 0.1107], ["H", "2i", 0.458, 0.0776, 0.3256], ["H", "2i", 0.4557, 0.0649, 0.8781], ["O", "2i", 0.1089, 0.813, 0.8679], ["O", "2i", 0.342, 0.3033, 0.1082], ["N", "2i", 0.3455, 0.8009, 0.099], ["S", "2i", 0.2089, 0.3766, 0.6168]], "relaxed_in": "r²SCAN+rVV10", "starting_structure": "a measured one from the Crystallography Open Database"}, "values": {"mean_charges_e": {"C": 0.5, "H": 0.2, "O": -1.28, "N": -1.18, "S": -0.06}, "charges_of_unlike_sites_e": {"C1": 1.75, "C2": 0.3, "C3": -0.07, "C4": 0.02, "H1": 0.06, "H2": 0.04, "H3": 0.05, "H4": 0.07, "H5": 0.03, "H6": 0.5, "H7": 0.53, "H8": 0.04, "H9": 0.5}, "mean_basin_volumes_Å3": {"C": 6.9, "H": 4.8, "O": 15.7, "N": 12.6, "S": 28.3}}, "ground_state": {"method": "r²SCAN+rVV10", "program": "our DFT code", "energy_above_hull_meV_per_atom": 102, "magnetic_order": "none"}, "notes_on_the_results": {"notes": ["The remaining notes are on the crystal's structure and ground state.", "Its volume ends 5% smaller than in the measured structure from which it began. The calculation leaves out thermal and zero-point expansion."]}, "run_times": {"this_property": ["Our DFT code, r²SCAN+rVV10 single point with Bader charges (34 atoms, 144 k-points): 16 s on 16 vCPUs (AMD EPYC)."]}}